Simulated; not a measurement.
{"material": "amorphous Si₇₁B₂₉ oxide", "family": "silicate glasses and oxynitrides", "design": {"base": "Si", "second": "B", "second_percent": 29, "third": null, "third_percent": 0, "fourth": null, "fourth_percent": 0, "nitrogen": 0}, "nominal_atomic_percent": {"B": 10.16, "O": 64.97, "Si": 24.87}, "method": "The learned potential PET-MAD-S 1.6 cooled 6 melts of about 99 atoms (starting temperature 4400 to 4500 K) at 120 K/ps, with its pressure corrected to DFT's, to 45% of their starting temperature, and then to 300 K in a few ps. r²SCAN+rVV10 then relaxed each glass's atoms and volume at 0 K. Springs kept the hot anions from pairing. So fast a quench leaves more disorder than a real glass has, and the composition may really crystallise or unmix. VASP then calculated the cells in r²SCAN+rVV10 at one k-point, without spin. A cell counts as relaxed if no force is over 0.15 eV/Å. A learned potential proposes how the ions follow a strain or a field, and directions in which it slides are pinned. That can leave one cell's modulus a fifth too high. The moduli are Voigt's averages, an upper bound. Neighbours are counted within 1.32 times the cation's usual distance to its three nearest anions, and their means are over the cations. The mean bond length averages each kind of bond's median. The formation energy is from the elements' crystals and molecules, whose runs had their own cutoff and k-meshes, with no correction. The electrons' responses are plain r²SCAN's. The spectrum is of independent electrons on a finer mesh, with the empty bands raised by HSE06's shift. Tauc's line is fitted where α is 30,000 to 200,000 per cm, and no gap is given where it ends well below the cells' lowest transitions. The index is at 633 nm, from ε∞ in a finite field, with that spectrum's dispersion.", "check_against_measurements": {"summary": "Against measurements on dense films and bulk glasses of oxides and oxynitrides, this method's mean error, and its root-mean-square error in a change, were: density 1% low and 5% (45 cases); Young's modulus 18% low and 21% (29 cases); index 1% high and 3% (34 cases); dielectric constant κ 3% low and 37% (76 cases); Tauc gap 13% low and 23% (31 cases, and 1 with no value). Over amorphous materials of all sorts, they were 1% high and 2% for 50 bond lengths, and 1% high and 13% for 53 coordination numbers. No formation energy or thermal conductivity was compared.", "properties": {"density": {"bar": "met", "least_change_taken_as_resolved": "12%"}, "Young's modulus": {"bar": "missed, with an error in a change of 21% (23% among films), against a bar of 11% and 64% for predicting no change", "least_change_taken_as_resolved": "26%"}, "refractive index": {"bar": "missed, with an error in a change of 4.1% among films, against a bar of 3.5% and 19% for predicting no change", "least_change_taken_as_resolved": "7%"}, "dielectric constant κ": {"bar": "missed, with an error in a change of 37% (45% among films), against a bar of 15% and 90% for predicting no change", "least_change_taken_as_resolved": "57%"}, "Tauc gap": {"bar": "missed, with an error in a change of 23%, against a bar of 9% and 39% for predicting no change", "least_change_taken_as_resolved": "26%"}, "mean bond length": {"bar": "missed, with an error in a change of 2.7% among films, against a bar of 2% and 22% for predicting no change", "least_change_taken_as_resolved": "4%"}, "mean coordination number": {"bar": "missed, with an error in a change of 13% (15% among films), against a bar of 10% and 69% for predicting no change", "least_change_taken_as_resolved": "17%"}}}, "density_g_per_cm3": {"mean": 2.101, "standard_error": 0.036, "cells": 6}, "youngs_modulus_gpa": {"mean": 53.466, "standard_error": 1.831, "cells": 6}, "refractive_index": {"mean": 1.457, "standard_error": 0.009, "cells": 4}, "static_dielectric_constant": {"mean": 3.66, "standard_error": 0.099, "cells": 4}, "tauc_gap_ev": {"mean": 8.205, "standard_error": 0.123, "cells": 4}, "mean_coordination": {"mean": 3.702, "standard_error": 0.007, "cells": 6}, "mean_bond_length_angstrom": {"mean": 1.561, "standard_error": 0.001, "cells": 6}, "formation_energy_ev_per_atom": {"mean": -2.856, "standard_error": 0.008, "cells": 6}, "reuss_lower_bound_on_youngs_modulus_gpa": 45.793, "neighbours": {"B": {"O": {"number": 2.967, "median_distance_angstrom": 1.366}}, "O": {"B": {"number": 0.461, "median_distance_angstrom": 1.366}, "Si": {"number": 1.534, "median_distance_angstrom": 1.62}}, "Si": {"O": {"number": 4.0, "median_distance_angstrom": 1.62}}}, "spectrum": {"note": "Near and below the gap it includes the defect states that so fast a quench leaves.", "photon_energy_ev": [7.2, 7.7, 8.2, 8.7, 9.2, 9.7, 10.2, 10.7, 11.2], "epsilon_2": [0.009, 0.011, 0.038, 0.114, 0.36, 0.783, 1.292, 1.435, 1.633]}, "notes_on_the_results": {"remarks": ["HSE06's highest filled and lowest empty levels at Γ, which may be a defect's, lie 7.51, 6.29, 7.40, 7.11 eV apart in the cells. It puts the six levels on each side of the gap 1.14 eV further apart, on average, than r²SCAN does.", "Tauc's line is fitted to the cells' mean r²SCAN spectrum of independent electrons, raised by that much, where α is 30,000 to 200,000 cm⁻¹. α first reaches 10,000 cm⁻¹ at 8.25 eV and 100,000 cm⁻¹ at 9.25 eV.", "The cells' own indices are 1.458, 1.475, 1.432, 1.463, and those cells' mean density is 2.108 g/cm³."]}, "run_times": ["melt and quench on the learned potential PET-MAD-S 1.6, 4 runs (97 to 100 atoms): 4,007 to 4,420 s each on 4 vCPUs (AMD EPYC, Intel Xeon).", "r²SCAN+rVV10 relaxation in VASP, 6 runs (97 to 100 atoms): 231 to 648 s each on 16 vCPUs (AMD EPYC, Intel Xeon).", "r²SCAN response to a field in VASP, 4 runs (97 to 100 atoms): 569 to 1,422 s each on 16 vCPUs (AMD EPYC, Intel Xeon).", "r²SCAN response to a field in VASP (again, by damped steps, as the Born charges had missed their sum rule), 3 runs (97 to 100 atoms): 1,090 to 2,147 s each on 16 vCPUs (AMD EPYC, Intel Xeon).", "r²SCAN+rVV10 force constants in VASP, 4 runs (97 to 100 atoms): 426 to 659 s each on 16 vCPUs (AMD EPYC, Intel Xeon).", "r²SCAN+rVV10 elastic constants in VASP, 6 runs (97 to 100 atoms): 658 to 1,314 s each on 16 vCPUs (AMD EPYC, Intel Xeon).", "HSE06 levels in VASP, 4 runs (97 to 100 atoms): 112 to 156 s each on 16 vCPUs (AMD EPYC, Intel Xeon).", "r²SCAN optical spectrum in VASP, 4 runs (97 to 100 atoms): 348 to 626 s each on 16 vCPUs (AMD EPYC, Intel Xeon).", "melt and quench on the learned potential PET-MAD-S 1.6 (with VASP's single points, to correct its pressure), 2 runs (97 to 100 atoms): 2,573 to 3,100 s each on 4 vCPUs (Intel Xeon)."]}